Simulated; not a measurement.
{"formula": "TaFeGe", "space_group": "P4/nmm", "property": "altermagnetism and spin splitting", "method": {"name": "r²SCAN", "program": "dft", "known_error": "Its classing of a given order agreed with a second analysis for all 137 antiferromagnets in our tests, so it is as sure as the calculated order and structure."}, "notes": ["These values belong to the calculated collinear order, which may well not be the real one, and another order would have others.", "The values leave out spin–orbit coupling.", "The remaining notes are on the crystal's structure and ground state.", "r²SCAN can give a metal moments that are too large, or that the real one lacks, and can choose the wrong order."], "values": {"is_altermagnet": false, "largest_spin_moment_within_a_sphere_μB": 2.73}, "structure": {"origin_choice": 2, "cell": {"a": 3.575, "c": 6.899}, "sites": [["Ta", "2c", 0.25, 0.25, 0.367], ["Fe", "2a", 0.75, 0.25, 0], ["Ge", "2c", 0.25, 0.25, 0.7523]], "relaxed_in": "r²SCAN", "starting_structure": "a calculated one from the Alexandria database"}, "ground_state": {"method": "r²SCAN", "program": "dft", "energy_above_hull_meV_per_atom": 0, "magnetic_order": "antiferromagnetic"}, "notes_on_the_results": {"notes": ["In the calculated order, spins are parallel out to 5.65 Å, and opposed in all of the Fe–Fe pairs at 6.90 Å and in none at 7.15 Å. The real crystal's pattern can be another.", "It isn't an altermagnet, since a translation takes one spin's atoms to the other's, which makes the two spins' bands the same at every k-point. None of the orders that were searched is one."]}}